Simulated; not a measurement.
{"formula": "CaZrZn17", "space_group": "R3m", "property": "orbital make-up of the electronic states", "method": {"name": "r²SCAN, with Löwdin's projections of the states", "program": "our DFT code", "known_error": "In our tests on 61 crystals, our DFT code and VASP agreed within 0.05 eV on a centre and 1 point on a share nine times in ten, but another choice of orbitals often changes a share by 10 to 60% of itself, and typically moves a centre by 0.1 eV, or by 0.3 for an early metal's d and 0.7 for a metal's p."}, "notes": ["Our DFT code projects the states on free atoms' orbitals, made orthogonal by Löwdin's method, and our own script averages over energy, so counts and shares are approximate.", "A shell's centre is the mean energy of the middle 80% of its filled states, over all its element's atoms, and its marks are the means around their 10% and 90% points. Its count includes its share of the bonds, so a formally empty shell has one too.", "In our tests against measurement (in arXiv:1505.05245 and arXiv:2007.11150), r²SCAN put the d states of Zn and Cd 1.6 to 3.2 eV too high.", "Energies are from the Fermi level, and states are counted down to −17 eV. A shell may have gaps between its marks, so its centre is a mean and needn't be a level. Weight in a distant band can pull a mark far out, and the centre too.", "Densities of states are of both spins, and are converged to about 5%, except beside narrow peaks and in dips. Those at the Fermi level are averaged over about 0.1 eV, so beside a steep edge they take in its tail.", "The empty d shell of Ca is projected on for the shares, and not for the counts.", "The d shell of Ca is wide enough to take in part of the neighbours' states, so its weight at the Fermi level can be too high."], "caution": "Some of these results are doubtful; see the notes after them.", "values": {"filled_shells": {"Zr 4d": {"electrons_per_atom": 3.9, "centre_eV": -1.84, "lower_mark_eV": -5.7, "upper_mark_eV": -0.4}, "Zn 3d": {"electrons_per_atom": 10.0, "centre_eV": -7.86, "lower_mark_eV": -8.6, "upper_mark_eV": -7.3}}, "states_at_the_fermi_level_per_eV_per_atom": 0.23, "mean_states_per_eV_per_atom_in_ranges_from_the_fermi_level": {"−1.5 to 0 eV": 0.31, "−0.3 to 0 eV": 0.25, "0 to 0.3 eV": 0.19, "0 to 1.5 eV": 0.25}, "shares_at_the_fermi_level_percent": {"Zr 4d": 20, "Ca 3d": 13, "Zn 3d": 2, "the rest": 65}, "states_at_the_fermi_level_per_eV_per_atom_of_its_element": {"Ca 3d": 0.56, "Zr 4d": 0.89, "Zn 3d": 0.006}}, "structure": {"cell": {"a": 8.797, "c": 12.918}, "sites": [["Ca", "3a", 0, 0, 0.0002], ["Zr", "3a", 0, 0, 0.3321], ["Zn", "3a", 0, 0, 0.5605], ["Zn", "3a", 0, 0, 0.7604], ["Zn", "9b", 0.1661, 0.8339, 0.1492], ["Zn", "9b", 0.1686, 0.8314, 0.4977], ["Zn", "9b", 0.1755, 0.8245, 0.8439], ["Zn", "18c", 0.0354, 0.3668, 0.3307]], "relaxed_in": "r²SCAN", "starting_structure": "a calculated one from the Alexandria database"}, "ground_state": {"method": "r²SCAN", "program": "our DFT code", "energy_above_hull_meV_per_atom": 19, "magnetic_order": "none"}, "notes_on_the_results": {"notes": ["Within 1.5 eV of the Fermi level the density of states, per eV and atom and averaged over about 0.1 eV, is highest (0.41) at −1.35 eV. Within 1.5 eV of the Fermi level it is lowest (0.18) at +0.65 eV.", "The rest of the states lies in shells that aren't named, such as most elements' outer s, or in no orbital, as between the atoms. At the Fermi level it is so large that the named shells are a poor description. Most metals' empty p shells aren't projected on, so their neighbours' counts and shares take in part of that weight."]}, "run_times": {"this_property": ["Our DFT code, r²SCAN single point with density of states, 2 runs (19 atoms, 6×6×6 k-mesh, 10×10×10 k-mesh for the density of states): 72 to 73 s each on 16 vCPUs (AMD EPYC).", "Of these, the runs added for the analysis of the shells (methods run: r²SCAN) used 19 vCPU-minutes.", "Of these, the runs added for the analysis of the Fermi level (methods run: r²SCAN) used 19 vCPU-minutes.", "A calculation may also rest on runs that weren't added for it."]}}